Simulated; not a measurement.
{"formula": "Li4Sn3Se8", "space_group": "R-3m", "property": "electric field gradients and quadrupole couplings", "method": {"name": "r²SCAN", "program": "dft", "known_error": "In our tests on 74 crystals, 83 quadrupole couplings of various elements lay typically 10% from the measured ones, and within 25% four times in five, though small ones can be far off."}, "notes": ["The gradients are for atoms at rest. Vzz is the tensor's principal value of largest size. A coupling is the size of eQVzz/h, for the isotope's tabulated quadrupole moment Q (Stone, IAEA, INDC(NDS)-0833, 2021). A site's number counts its element's sites in the structure's order.", "Spin–orbit coupling is left out, which can move the gradients at and beside Sn. In our tests it moved some heavy elements' by next to nothing, and Bi's in Bi₂Se₃ by over half."], "structure": {"cell": {"a": 7.771, "c": 20.272}, "sites": [["Li", "3a", 0, 0, 0], ["Li", "3b", 0, 0, 0.5], ["Li", "6c", 0, 0, 0.3683], ["Sn", "9d", 0.5, 0, 0.5], ["Se", "6c", 0, 0, 0.2432], ["Se", "18h", 0.1602, 0.8398, 0.0897]], "relaxed_in": "r²SCAN", "starting_structure": "a calculated one from the Alexandria database"}, "values": {"sites": {"Li1": {"Vzz_1e21_V_per_m2": -0.019, "asymmetry": 0.0, "Vzz_axis": "along c", "isotope": "7Li", "quadrupole_coupling_size_MHz": 0.018, "highest_NQR_line_MHz": 0.009}, "Li2": {"Vzz_1e21_V_per_m2": 0.05, "asymmetry": 0.0, "Vzz_axis": "along c (towards a neighbouring Li)", "isotope": "7Li", "quadrupole_coupling_size_MHz": 0.048, "highest_NQR_line_MHz": 0.024}, "Li3": {"Vzz_1e21_V_per_m2": -0.033, "asymmetry": 0.0, "Vzz_axis": "along c (along its bonds to Li and Se)", "isotope": "7Li", "quadrupole_coupling_size_MHz": 0.032, "highest_NQR_line_MHz": 0.016}, "Sn": {"Vzz_1e21_V_per_m2": 5.11, "asymmetry": 0.04}, "Se1": {"Vzz_1e21_V_per_m2": -7.56, "asymmetry": 0.0}, "Se2": {"Vzz_1e21_V_per_m2": -26.1, "asymmetry": 0.41}}}, "ground_state": {"method": "r²SCAN", "program": "dft", "energy_above_hull_meV_per_atom": 36, "magnetic_order": "none"}, "notes_on_the_results": {"notes": ["The remaining notes are on the crystal's structure and ground state.", "At its size, the gap in r²SCAN is typically 20 to 40% too narrow, by our tests, and can be under half the real one."]}, "run_times": {"this_property": ["r²SCAN single point with electric field gradients (15 atoms, 5×5×5 k-mesh): 19 s on 4 vCPUs (Intel Xeon)."]}}